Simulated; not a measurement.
{"formula": "Sc5Co2Sb", "space_group": "I4/mcm", "property": "electric field gradients and quadrupole couplings", "method": {"name": "r²SCAN", "program": "dft", "known_error": "In our tests on 74 crystals, none a known magnet or with a U, 83 quadrupole couplings lay typically 10% from the measured ones, but small ones can be far off, and in four salts with nearly degenerate d orbitals Fe's Mössbauer splittings were mostly 1.6 to 3 times too large."}, "notes": ["The gradients are for atoms at rest. Vzz is the tensor's principal value of largest size. A coupling is the size of eQVzz/h, for the isotope's tabulated quadrupole moment Q (Stone, IAEA, INDC(NDS)-0833, 2021). A site's number counts its element's sites in the structure's order.", "Spin–orbit coupling is left out, which can move the gradients at and beside Sb. In our tests it moved some heavy elements' by next to nothing, and Bi's in Bi₂Se₃ by over half.", "The gradients are those of the magnetic state, whose order, uneven filling of the orbitals or slight distortion can give a site a gradient or an asymmetry that the structure's symmetry forbids. Where it makes a site's atoms differ, the largest is given. An NQR line leaves out the hyperfine field of that order, which would split it.", "The remaining notes are on the crystal's structure and ground state.", "r²SCAN puts the magnetic metals Cr, Fe and Co too low in energy beside many of their compounds, so one that has been made can seem unstable, most of all where that element is among its competing phases.", "r²SCAN can give a metal moments that are too large, or that the real one lacks, and can choose the wrong order."], "caution": "Some of these results are doubtful; see the notes after them.", "values": {"sites": {"Sc1": {"Vzz_1e21_V_per_m2": 5.48, "asymmetry": 0.0, "isotope": "45Sc", "quadrupole_coupling_size_MHz": 29.1, "highest_NQR_line_MHz": 6.24}, "Sc2": {"Vzz_1e21_V_per_m2": 1.65, "asymmetry": 0.68, "isotope": "45Sc", "quadrupole_coupling_size_MHz": 8.79, "highest_NQR_line_MHz": 1.79}, "Co": {"Vzz_1e21_V_per_m2": -2.75, "asymmetry": 0.74, "isotope": "59Co", "quadrupole_coupling_size_MHz": 27.9, "highest_NQR_line_MHz": 5.63}, "Sb": {"Vzz_1e21_V_per_m2": 7.93, "asymmetry": 0.0, "Vzz_axis": "along c", "isotope": "121Sb", "quadrupole_coupling_size_MHz": 104, "highest_NQR_line_MHz": 31.2}}}, "structure": {"cell": {"a": 6.813, "c": 13.931}, "sites": [["Sc", "4c", 0, 0, 0], ["Sc", "16l", 0.1685, 0.6685, 0.1333], ["Co", "8h", 0.3823, 0.8823, 0], ["Sb", "4a", 0, 0, 0.25]], "relaxed_in": "r²SCAN", "starting_structure": "a calculated one from the Alexandria database"}, "ground_state": {"method": "r²SCAN", "program": "dft", "energy_above_hull_meV_per_atom": 67, "magnetic_order": "ferrimagnetic"}, "notes_on_the_results": {"notes": ["By Löwdin's projections, Sb's p orbital along the axis of Vzz holds 1.33 electrons, and the two across it 1.42 each on average. These counts move charge from anions to cations, so they compare only between sites with like neighbours, and to about 0.03 electron. In our tests an imbalance of under 0.2 electron followed the gradient poorly.", "At Sc1, Sc2 and Co, a coarser mesh of k-points may change the gradient by up to a quarter, or by 0.04 × 10²¹ V/m² where it is small."]}, "run_times": {"this_property": ["r²SCAN single point with electric field gradients, 2 runs (16 atoms, spin-polarised): 29 s (288 k-points) and 2.2 min (600 k-points) on 16 vCPUs.", "r²SCAN single point (16 atoms, 288 k-points, spin-polarised): 1.9 min on 16 vCPUs (Intel Xeon).", "Together these used 74 vCPU-minutes."]}}